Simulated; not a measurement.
{"formula": "Ba2Ti11O24", "space_group": "P1", "property": "spin–orbit splittings at the band edges", "method": {"name": "r²SCAN with spin–orbit coupling", "program": "dft", "known_error": "In our tests on 11 semiconductors with no atom heavier than tellurium, r²SCAN's split-off energies were typically 5% under the measured ones (in Carrier and Wei, arXiv:cond-mat/0403409), while its gaps are usually too narrow, and its spin splittings have had only one test against measurement (Sakano et al., arXiv:1205.3005)."}, "notes": ["The bands, and so the gap, were made self-consistent with spin–orbit coupling, with no atom moved.", "Coordinates of k are in the reciprocal axes of the conventional cell.", "The remaining notes are on the crystal's structure and ground state.", "In a wide-gap oxide of Ti, V, Nb, Ta, Mo or W, the gap in r²SCAN is typically 0 to 15% below the measured edge of absorption, by our tests."], "values": {"r²SCAN_gap_without_the_coupling_eV": 3.16, "r²SCAN_gap_with_the_coupling_eV": 3.16, "valence_top_at": "near k = (0.29, 0.04, 0)", "conduction_bottom_at": "zone-boundary point k = (0, 0.5, 0)", "valence_spin_splitting_meV": 1, "conduction_spin_splitting_meV": 0, "conduction_spin_splitting_coefficient_α_eV_Å": "under 0.05"}, "structure": {"cell": {"a": 7.144, "b": 7.418, "c": 8.898, "alpha": 77.91, "beta": 77.63, "gamma": 84.85}, "sites": [["Ba", "1a", -0.0036, -0.0166, 0.0109], ["Ba", "1a", 0.0157, 0.0104, 0.4391], ["Ti", "1a", 0.2054, 0.5427, 0.7561], ["Ti", "1a", 0.2117, 0.541, 0.4204], ["Ti", "1a", 0.2197, 0.5194, 0.0925], ["Ti", "1a", 0.5, 0.1664, 0.9462], ["Ti", "1a", 0.4989, 0.1859, 0.6048], ["Ti", "1a", 0.5209, 0.1694, 0.2651], ["Ti", "1a", 0.5349, 0.8195, 0.4817], ["Ti", "1a", 0.5348, 0.8181, 0.8375], ["Ti", "1a", 0.8258, 0.4906, 0.3245], ["Ti", "1a", 0.8278, 0.4848, 0.004], ["Ti", "1a", 0.8415, 0.4577, 0.6691], ["O", "1a", 0.0464, 0.641, 0.931], ["O", "1a", 0.0474, 0.6461, 0.603], ["O", "1a", 0.0544, 0.6497, 0.2641], ["O", "1a", 0.3218, 0.3952, 0.5963], ["O", "1a", 0.3264, 0.395, 0.9247], ["O", "1a", 0.3398, 0.4068, 0.2626], ["O", "1a", 0.3632, 0.0905, 0.1489], ["O", "1a", 0.3655, 0.0658, 0.8159], ["O", "1a", 0.3735, 0.0702, 0.4731], ["O", "1a", 0.3507, 0.7287, 0.0121], ["O", "1a", 0.3564, 0.7392, 0.3896], ["O", "1a", 0.3777, 0.7274, 0.6969], ["O", "1a", 0.6486, 0.2859, 0.7236], ["O", "1a", 0.6595, 0.2865, 0.4011], ["O", "1a", 0.6694, 0.2695, 0.0569], ["O", "1a", 0.6514, 0.9482, 0.6178], ["O", "1a", 0.6678, 0.9567, 0.9271], ["O", "1a", 0.6882, 0.9641, 0.2993], ["O", "1a", 0.7062, 0.6075, 0.8319], ["O", "1a", 0.7131, 0.618, 0.4952], ["O", "1a", 0.7141, 0.6061, 0.1613], ["O", "1a", 0.9808, 0.3551, 0.8253], ["O", "1a", 0.9846, 0.3567, 0.1634], ["O", "1a", 0.9841, 0.3625, 0.4936]], "relaxed_in": "r²SCAN", "starting_structure": "a calculated one from the Materials Project"}, "ground_state": {"method": "r²SCAN", "program": "dft", "energy_above_hull_meV_per_atom": 29, "magnetic_order": "none"}, "notes_on_the_results": {"notes": ["Without the coupling, neither edge is a threefold level that lies clear of the other bands, so no split-off energy is given.", "Spins at the valence edge: the band's two branches lie 1.3 meV apart. The edge lies 0.193 Å⁻¹ from the zone-boundary point k = (0.5, 0, 0), where time reversal makes them meet, and 31 meV higher than the band there. That is more than the splitting, so the edge has been moved by something else, and no linear coefficient describes it.", "Spins at the conduction edge: the band's two branches lie within 1 meV of each other. Near the zone-boundary point k = (0, 0.5, 0) they have no splitting that is linear in k, or one with a coefficient under 0.05 eV Å. The fit gives about 0.010, which is too small to be resolved here."]}, "run_times": {"this_property": ["r²SCAN+SOC single point with band energies (37 atoms, 24 k-points, with a search for the band edges over many further k-points): 3.2 min on 16 vCPUs (AMD EPYC)."]}}